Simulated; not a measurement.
{"material": "amorphous Si₆₆Zn₁₈Al₁₆ oxide", "nominal_atomic_percent": {"Al": 5.84, "O": 63.5, "Si": 24.09, "Zn": 6.57}, "how_its_cells_were_made": "The learned potential PET-MAD-S 1.6 cooled 6 melts of about 101 atoms (starting temperature 4000 to 4400 K) at 89 to 96 K/ps, with its pressure corrected to DFT's, to 45% of their starting temperature, and then to 300 K in a few ps. VASP, in r²SCAN+rVV10 without spin, then relaxed each glass's atoms and volume at 0 K. Springs kept the hot anions from pairing. So fast a quench leaves more disorder than a real glass has, and the composition may really crystallise or unmix.", "cell": "Number 6 of 6. One cell's values scatter about the glass's.", "atoms_in_the_cell": {"Al": 6, "O": 66, "Si": 25, "Zn": 7}, "structure": {"method": "A learned potential's quench, last relaxed in r²SCAN+rVV10 by our DFT code.", "cubic_cell_side_angstrom": 11.158, "positions_angstrom": {"Al": [[8.53, 5.44, 8.25], [7.22, 6.69, 10.39], [7.83, 3.04, 3.67], [1.9, 5.37, 0.92], [2.17, 8.0, 2.42], [8.71, 6.41, 1.8]], "O": [[3.34, 5.7, 0.1], [6.48, 4.22, 3.87], [6.99, 5.97, 1.87], [0.63, 3.67, 9.1], [8.69, 6.96, 0.17], [8.3, 6.14, 6.68], [10.33, 5.92, 5.04], [4.62, 2.27, 5.36], [6.33, 10.89, 5.54], [10.17, 11.09, 10.4], [1.49, 10.64, 0.08], [7.08, 8.9, 7.08], [4.94, 8.73, 5.59], [9.8, 7.55, 2.61], [9.56, 9.17, 7.62], [3.05, 8.01, 4.01], [2.81, 0.43, 5.94], [3.22, 4.75, 3.9], [8.0, 7.35, 8.92], [8.79, 3.74, 7.89], [6.28, 2.92, 10.93], [5.67, 1.1, 1.57], [1.92, 7.91, 6.9], [1.92, 5.22, 7.36], [11.04, 3.81, 6.55], [7.31, 5.04, 9.62], [5.07, 10.22, 7.82], [3.1, 1.56, 1.24], [4.77, 4.62, 9.43], [0.2, 9.73, 5.9], [5.58, 0.46, 10.1], [0.51, 5.56, 11.0], [0.58, 4.21, 4.04], [3.88, 6.41, 6.11], [2.26, 2.25, 4.0], [1.78, 3.84, 1.83], [7.73, 1.29, 3.87], [0.28, 8.79, 9.58], [10.07, 5.72, 9.1], [2.03, 2.55, 7.2], [5.53, 6.98, 10.46], [3.61, 9.88, 9.9], [3.96, 10.29, 1.33], [8.97, 10.87, 5.64], [6.41, 2.86, 8.35], [2.54, 8.34, 0.77], [3.61, 1.05, 8.5], [8.5, 1.23, 8.76], [1.53, 6.41, 2.27], [7.68, 1.86, 6.35], [5.33, 6.63, 3.94], [1.23, 0.06, 8.07], [9.82, 3.67, 10.9], [9.78, 4.96, 2.01], [10.65, 2.16, 1.73], [9.23, 8.27, 5.21], [9.61, 10.32, 2.72], [7.86, 0.73, 0.14], [0.8, 8.95, 3.08], [7.95, 9.91, 9.51], [7.95, 6.37, 4.08], [3.48, 6.79, 8.77], [10.7, 8.97, 0.74], [4.0, 0.41, 3.55], [8.28, 2.87, 1.95], [9.2, 3.57, 4.59]], "Si": [[4.47, 11.0, 9.1], [5.82, 9.71, 6.51], [6.3, 1.33, 0.11], [2.78, 6.6, 7.33], [0.12, 9.94, 10.71], [9.69, 3.44, 1.35], [1.15, 3.82, 7.56], [8.63, 0.16, 9.95], [10.46, 9.04, 2.36], [2.92, 9.78, 0.2], [10.52, 4.25, 5.12], [10.82, 4.59, 10.0], [8.9, 6.71, 5.35], [7.9, 2.44, 7.83], [2.06, 3.77, 3.46], [2.36, 0.98, 7.45], [4.3, 7.42, 4.91], [6.16, 3.84, 9.6], [8.12, 8.83, 8.3], [3.46, 1.36, 4.76], [4.26, 6.08, 10.02], [7.67, 0.61, 5.35], [6.59, 5.8, 3.41], [4.15, 0.61, 1.96], [9.79, 9.55, 6.04]], "Zn": [[0.97, 9.37, 7.84], [10.42, 7.28, 10.39], [1.57, 8.8, 5.08], [1.32, 1.89, 1.39], [8.98, 0.83, 2.21], [4.68, 3.97, 4.72], [11.08, 6.04, 3.13]]}}, "density": {"method": "The volume that VASP's r²SCAN+rVV10 gave after the learned potential's quench.", "known_error": "It was 4% from the measured density (root mean square) in 45 oxide glasses and dense films.", "g_per_cm3": 2.84}, "thermal_conductivity": {"method": "Calculated by the harmonic theory of Allen and Feldman, in r²SCAN+rVV10 without spin, by our plane-wave PAW DFT code. That relaxed the cell's atoms again at its volume, to 0.003 eV/Å, and found its force constants by perturbation theory, at 500 eV and Γ. They were interpolated to 4×4×4 wavevectors, with the long-ranged forces of the Born charges. A mode's diffusivity sums its couplings to the others by the heat flux, and we gave that sum's delta function a Gaussian's standard deviation of 1.4 meV, which is four spacings of the lower half of the modes. The modes have Bose–Einstein statistics, and the structure is frozen at every temperature. Anharmonicity, the long free paths of sound waves, any electrons' heat and a film's interfaces are left out.", "known_error": "It usually reads low, and it failed its check on films. For about 55 bulk oxide glasses at room temperature, it gave a median 0.8 of the measured value, and 0.65 to 1.1 for eight in ten. About a quarter of those were measured as diffusivities, which we multiplied by our own heat capacities. For 19 oxide and nitride films the median was 0.8 too, but that range was 0.5 to 1.6, and it predicted the changes between one laboratory's films no better than assuming none. In–Zn and In–Ga–Zn oxides read 0.45 to 0.75, and no oxide of Hf or Zr could be checked. Other temperatures are nearly unchecked, and the cold values can be much lower still, as Si₃N₄'s was at 100 K.", "at_300_k_w_per_m_k": 0.919, "along_x_y_and_z_at_300_k_w_per_m_k": [0.909, 0.897, 0.951], "by_temperature_w_per_m_k": {"100 K": 0.468, "150 K": 0.644, "200 K": 0.766, "250 K": 0.854, "300 K": 0.919, "400 K": 1.01, "500 K": 1.06, "600 K": 1.1}}, "dielectric_response": {"method": "Perturbation theory in r²SCAN+rVV10 by our DFT code, on a shifted 2×2×2 mesh, with the ions' part from the harmonic modes at Γ. One soft mode can dominate that part in a cell.", "known_error": "These weren't themselves checked against measurements. In 356 oxide cells both constants were a median 2% above those of a method in VASP, whose static constant erred by about 25% against measured oxides. That one was 1.6 to 1.8 times too high for five of nine films with much La or Zr, and only 0.4 to 0.6 of the four highest measured constants, those of Nb₂O₅, SrTa₂O₆, LaLuO₃ and a bismuth borate.", "electronic_dielectric_constant": 2.45, "static_dielectric_constant": 5.66, "mean_born_charges_e": {"Al": 2.71, "O": -1.69, "Si": 3.24, "Zn": 2.02}}, "run_times": ["r²SCAN+rVV10 relaxation, perturbation theory with a field and Allen–Feldman sums in our DFT code (104 atoms): 476 s on 16 vCPUs (AMD EPYC)."]}